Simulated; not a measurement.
{"formula": "La21Fe8C12Sb7", "space_group": "Fm-3m", "property": "relaxed structure and formation energy", "method": {"name": "r²SCAN", "program": "dft", "known_error": "On magnetic metals in our tests, it missed measured formation enthalpies by 0.08 eV per atom and volumes by 2% on average. Its competing phases and elements may have used any of our builds. Put on one zero, their energies agreed within 0.13 meV per atom in nine of ten, but about one magnetic run in fifty ended in another state."}, "notes": ["The values with spin–orbit coupling rest on a further run, with no atom moved and the spins started along c. All the others leave it out.", "The hull is built from a list of measured and predicted phases of these elements, in the same method. Most of those were relaxed by a learned potential and then loosely by DFT, which in a few left the potential's cell as it was.", "In our tests the cohesive energies of 22 transition metals missed by 0.4 eV per atom on average, and a compound carries its elements' errors in proportion.", "The states at the Fermi level are averaged over about 0.1 eV.", "A label such as La1 counts that element's sites, in the structure's order.", "Our list of phases has no other structure of this formula, so none was compared.", "r²SCAN puts the magnetic metals Cr, Fe and Co too low in energy beside many of their compounds, so one that has been made can seem unstable, most of all where that element is among its competing phases. In our tests, the formation energies of CoSb, Co₂P, Zr₂Co, HfCo₂, FeGe, FeSi and Cr₃Si lay about 0.1 to 0.2 eV per atom above measured ones, but those of Pt's alloys with Cr or Fe (CrPt₃, FePt, FePt₃ and Fe₃Pt) lay about as far below.", "r²SCAN can give a metal moments that are too large, or that the real one lacks, and can choose the wrong order."], "caution": "Some of these results are doubtful; see the notes after them.", "structure": {"cell": {"a": 16.534}, "sites": [["La", "4a", 0, 0, 0], ["La", "32f", 0.367, 0.367, 0.367], ["La", "48h", 0, 0.1722, 0.1722], ["Fe", "32f", 0.1953, 0.1953, 0.1953], ["C", "48g", 0.1096, 0.25, 0.25], ["Sb", "4b", 0.5, 0.5, 0.5], ["Sb", "24e", 0.2724, 0, 0]], "relaxed_in": "r²SCAN", "before_relaxation": {"source": "a measured one from the Crystallography Open Database", "space_group": "Fm-3m", "cell": {"a": 16.41}, "sites": [["La", "4a", 0, 0, 0], ["La", "32f", 0.3638, 0.3638, 0.3638], ["La", "48h", 0, 0.1692, 0.1692], ["Fe", "32f", 0.1947, 0.1947, 0.1947], ["C", "48g", 0.106, 0.25, 0.25], ["Sb", "4b", 0.5, 0.5, 0.5], ["Sb", "24e", 0.2909, 0, 0]]}}, "values": {"formation_energy_eV_per_atom": -0.579, "energy_above_hull_meV_per_atom": 30, "cohesive_energy_eV_per_atom": 5.35, "band_gap_eV": 0.0, "states_at_fermi_level_per_eV_per_atom": 0.44, "unenhanced_sommerfeld_coefficient_mJ_per_K2_per_mol_of_atoms": 1.04, "density_g_per_cm3": 6.41, "volume_Å3_per_atom": 23.54, "magnetic_order": "antiferromagnetic", "kind_of_order_is_decided_in_this_method": true, "net_moment_μB_per_formula_unit": 0.0, "formation_energy_with_spin_orbit_eV_per_atom": -0.582, "band_gap_with_spin_orbit_eV": 0.0, "states_at_fermi_level_with_spin_orbit_per_eV_per_atom": 0.44, "dimensions_of_bonding": 3, "is_polar": false, "nearest_neighbours_Å": {"Fe–C": 1.91, "La–C": 2.57, "La–Sb": 3.29, "La–La": 3.64, "Sb–Sb": 3.76}, "neighbours": {"La1": "12 La at 4.03 Å", "La2": "3 C at 2.76 Å, 3 Fe at 3.19 Å, 4 Sb (3 at 3.48 and 1 at 3.81 Å) and 6 La at 3.95 Å", "La3": "2 C at 2.57 Å (90° apart), 2 Fe at 3.27 Å, 2 Sb at 3.29 Å and 10 La (1 at 3.64, 4 at 3.95 and 5 at 4.03 Å)", "Fe": "3 C at 1.91 Å, 3 Fe at 2.56 Å and 6 La (3 at 3.19 and 3 at 3.27 Å)", "C": "2 Fe at 1.91 Å (84° apart) and 4 La (2 at 2.57 and 2 at 2.76 Å) [CFe₂La₄ octahedron, angles 84 to 96°]", "Sb1": "6 Sb at 3.76 Å and 8 La at 3.81 Å", "Sb2": "8 La (4 at 3.29 and 4 at 3.48 Å)"}, "lowest_mixture_of_other_formulas": [{"formula": "La7Fe4C9", "space_group": "C2/m", "share_of_atoms": 0.379, "formation_energy_eV_per_atom": -0.253, "structure_is_by_analogy": true}, {"formula": "La5CSb3", "space_group": "P6_3/mcm", "share_of_atoms": 0.298, "formation_energy_eV_per_atom": -1.123, "structure_is_from": "our own calculations"}, {"formula": "La3CSb", "space_group": "P6_3/mmc", "share_of_atoms": 0.232, "formation_energy_eV_per_atom": -0.767, "structure_is_from": "Alexandria"}, {"formula": "Fe", "share_of_atoms": 0.091}], "energy_above_that_mixture_meV_per_atom": 30}, "measured": ["Measured at an unlisted temperature: a = 16.410 Å (Benbow et al., Journal of the American Chemical Society, 2009; COD 4104277). The relaxed volume is 2.3% larger. In the measured cell, the relaxed fractional coordinates put the farthest atom 0.30 Å from its measured place. One Sb atom's 6 nearest Sb in the measured crystal lie at a mean of 3.43 Å, and in the relaxed one the same atoms lie at a mean of 3.76 Å. Either the calculation or the measurement may be at fault, since published coordinates are often much less sure than the cell.", "Measured: volume 23.02 Å³/atom (293 K, diffraction)."], "notes_on_the_results": {"notes": ["DFT reaches this structure both by itself and after a learned potential has taken the relaxation's first steps. No distortion of lower symmetry was looked for, except any that an order of spins or orbitals brings, so the crystal may be unstable against one.", "Through its 3 C, La2 shares edges with 3 Fe, and corners with 9 La (La–C–La 96 to 164°). Through its 2 C, La3 shares an edge with 1 La, and corners with 4 La (La–C–La 96°) and 4 Fe. Through its 3 C, Fe shares edges with 3 La, and corners with 6 La and 3 Fe (Fe–C–Fe 84°). That count leaves out Sb.", "The formation energy is relative to double hcp La, ferromagnetic bcc Fe, graphite and rhombohedral Sb.", "The relaxed crystal is itself among the listed phases, one from the Materials Project, and the Materials Project or the COD lists a sample in its space group.", "In its magnetic order, a distortion shifts atoms by up to 0.02 Å, which is averaged out in the structure that is given."]}, "run_times": {"relaxation_and_ground_state": ["The learned potential PET-OMat, first guess at the structure, which DFT may not use (48 atoms): 10 s on 4 vCPUs (Intel Xeon).", "r²SCAN single point, 2 runs (48 atoms, 2×2×2 k-mesh, spin-polarised): 44 to 60 s each on 4 vCPUs (AMD EPYC).", "r²SCAN single point, 76 runs: from 17 s (48 atoms, 4×4×4 k-mesh, light settings) to 6.4 min (48 atoms, 108 k-points, spin-polarised) on 16 vCPUs, summing to 2.7 h.", "r²SCAN relaxation, 15 runs: from 29 s (48 atoms, 16 k-points, spin-polarised, 5 steps) to 14 min (96 atoms, 36 k-points, spin-polarised, 6 steps) on 16 vCPUs (AMD EPYC), summing to 71 min.", "r²SCAN single point with band energies (96 atoms, 54 k-points, bands at 29 k-points, spin-polarised): 13 min on 16 vCPUs (AMD EPYC).", "r²SCAN single point with density of states (96 atoms, 8 k-points, 64-point k-mesh for the density of states, spin-polarised): 4.7 min on 16 vCPUs (AMD EPYC).", "r²SCAN+SOC single point with density of states (96 atoms, 8 k-points, 64-point k-mesh for the density of states): 18 min on 16 vCPUs (AMD EPYC).", "Together these used 71 vCPU-hours."]}}